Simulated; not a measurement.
{"formula": "TlBi2Cl7", "space_group": "P-1", "property": "Bader charges", "method": {"name": "r²SCAN+rVV10, with Bader's analysis of the density", "program": "our DFT code", "known_error": "In our tests on over 100 crystals, our DFT code's and VASP's mean charges of an element differed by 0.01 e in the median, and by about 0.3 e at most, in perchlorates, where our DFT code's match a calculation with all the electrons."}, "notes": ["A Bader charge is not an oxidation state: in a salt it's usually smaller, and in an alloy it also counts how the atoms share the space.", "Our own script averages the atoms' charges, and gives any maximum of the density on a bond between two like atoms of a non-metal or metalloid to those atoms.", "The values leave out spin–orbit coupling.", "The remaining notes are on the crystal's structure and ground state.", "Without spin–orbit coupling, the gap in r²SCAN+rVV10 of a compound of Pb, Bi or Po can be far wider than the real one, as it is in PbTe and Bi₂Te₃.", "With spin–orbit coupling a gap in r²SCAN+rVV10 is usually too narrow, so it needn't be nearer the real one than the gap without."], "values": {"mean_charges_e": {"Tl": 0.8, "Bi": 1.76, "Cl": -0.62}, "mean_basin_volumes_Å3": {"Tl": 30.8, "Bi": 20.5, "Cl": 30.3}}, "structure": {"cell": {"a": 6.844, "b": 8.696, "c": 10.667, "alpha": 75.38, "beta": 72.25, "gamma": 73.34}, "sites": [["Tl", "2i", 0.0748, 0.165, 0.128], ["Bi", "2i", 0.318, 0.6292, 0.1637], ["Bi", "2i", 0.4215, 0.2538, 0.53], ["Cl", "2i", 0.0874, 0.2463, 0.8026], ["Cl", "2i", 0.1738, 0.3479, 0.3612], ["Cl", "2i", 0.2556, 0.4893, 0.9865], ["Cl", "2i", 0.2775, 0.8497, 0.326], ["Cl", "2i", 0.3027, 0.9467, 0.6231], ["Cl", "2i", 0.3595, 0.8708, 0.969], ["Cl", "2i", 0.3527, 0.5462, 0.6485]], "relaxed_in": "r²SCAN+rVV10", "starting_structure": "a calculated one from the Materials Project"}, "ground_state": {"method": "r²SCAN+rVV10", "program": "our DFT code", "energy_above_hull_meV_per_atom": 0, "magnetic_order": "none"}, "run_times": {"this_property": ["Our DFT code, r²SCAN+rVV10 single point with Bader charges (20 atoms, 72 k-points): 34 s on 16 vCPUs (AMD EPYC)."]}}